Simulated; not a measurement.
{"formula": "La3Rh9B2As", "space_group": "P-3m1", "property": "Bader charges", "method": {"name": "r²SCAN, with Bader's analysis of the density", "program": "our DFT code", "known_error": "In our tests on over 100 crystals, our DFT code's and VASP's mean charges of an element differed by 0.01 e in the median, and by about 0.3 e at most, in perchlorates, where our DFT code's match a calculation with all the electrons."}, "notes": ["A Bader charge is not an oxidation state: in a salt it's usually smaller, and in an alloy it also counts how the atoms share the space.", "Our own script averages the atoms' charges, and gives any maximum of the density on a bond between two like atoms of a non-metal or metalloid to those atoms.", "Electrons between the atoms, as in an electride, count as an atom's unless the density has a maximum there."], "values": {"mean_charges_e": {"La": 1.55, "Rh": -0.49, "B": -0.05, "As": -0.17}, "mean_basin_volumes_Å3": {"La": 19.2, "Rh": 18.3, "B": 6.7, "As": 14.5}}, "structure": {"cell": {"a": 6.177, "c": 7.559}, "sites": [["La", "1a", 0, 0, 0], ["La", "2d", "1/3", "2/3", 0.3313], ["Rh", "3e", 0.5, 0, 0], ["Rh", "6i", 0.1788, 0.8212, 0.6831], ["B", "2d", "1/3", "2/3", 0.8558], ["As", "1b", 0, 0, 0.5]], "relaxed_in": "r²SCAN", "starting_structure": "a calculated one from the Alexandria database"}, "ground_state": {"method": "r²SCAN", "program": "our DFT code", "energy_above_hull_meV_per_atom": 43, "magnetic_order": "none"}, "run_times": {"this_property": ["Our DFT code, r²SCAN single point with Bader charges (15 atoms, 448 k-points): 26 s on 16 vCPUs (Intel Xeon)."]}}